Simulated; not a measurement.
{"material": "I4/mmm WSi₂(101) on Cmcm ScGe(111)", "family": "joints between two conductors", "design": {"substrate": "ScGe", "film": "WSi2", "fit": 1}, "method": "One abrupt interface between two stoichiometric slabs in vacuum, at 0 K, with the film strained to the substrate. Each crystal was relaxed beforehand in r²SCAN+rVV10 in VASP. The learned potential PET-MAD ranked its faces and endings, and with D3 chose the arrangement, and but for a ferromagnet set the film's thinning and inner displacements and each slab's far face, which DFT holds as they are. r²SCAN+rVV10 in our DFT code (PAW, 480 eV, dipole correction) relaxed up to 6 Å on each side of the interface, and the same atoms of each slab alone, for up to three pairs of endings. The values are those of the pair with the highest work of separation less what its two cuts cost in the potential.", "check_against_measurements": {"summary": "The works were compared with published values for 30 pairs. The 6 pairs of solid elements, whose values rest on estimated surface energies, were 0.27 J/m² off (root mean square), but the 24 of a metal on a carbide, nitride or boride, mostly measured as liquid drops and then raised by 28% (the median by which the solid metals' calculated surface energies exceed their liquids' measured surface tensions), were 1.3 J/m² too high on average, and their differences hardly beat predicting none (1.15 against 1.26 J/m²). The work functions of 41 faces, nearly all of elements, were 0.31 eV off, and 0.11 eV too low on average. Works between other compounds, and the distance, are unchecked. About a fifth of the library was added after this comparison: most of its magnets, ordered alloys and semimetals, every crystal of over 24 atoms, and those with Pr, Nd or a noble gas.", "properties": {"work of separation": {"bar": "missed, with an error in a change of 1.18 J/m², against a bar of 0.45 and 1.44 for predicting no change", "least_change_taken_as_resolved": "1.45 J/m²"}, "contact potential": {"bar": "missed, with an error in a change of 0.41 eV, against a bar of 0.30 and 0.82 for predicting no change", "least_change_taken_as_resolved": "0.45 eV"}}}, "warnings": ["Nothing tests whether the two crystals would react, or whether this interface could be grown. Other faces, endings or oxygen contents can give very different values."], "substrate": {"formula": "ScGe", "space_group": "Cmcm", "lattice_lengths_A": [4.009, 10.064, 3.758], "face": "(111)", "cells_in_the_ending": 1, "outer_planes_before_relaxing": "ScGe, ScGe at 0.8 Å, ScGe at 2.7 Å", "bare_work_function_eV": 4.18}, "film": {"formula": "WSi2", "space_group": "I4/mmm", "lattice_lengths_A": [3.204, 3.204, 7.795], "face": "(101)", "cells_in_the_ending": 1, "outer_planes_before_relaxing": "Si, W at 1.0 Å, Si at 2.0 Å, Si at 3.0 Å", "bare_work_function_eV": 5.15}, "fit": "4 cells of WSi₂(101) on 2 of ScGe(111), with [010] along [11-2], in 57.3 Å² and 88 atoms; the film is strained by +3.8% and +2.2% in the plane and −1.2% along its normal", "values": {"work_of_separation_J_per_m2": 2.35, "shortest_distance_across_A": 2.31, "contact_potential_eV": 0.97}, "standard_errors": {}, "definitions": {"work_of_separation_J_per_m2": "The energy to part the interface into two relaxed slabs, with the film still strained.", "shortest_distance_across_A": "The shortest distance between an atom of the substrate and one of the film.", "contact_potential_eV": "The film's work function less the substrate's, on the bare faces that join."}, "search": ["the learned potential PET-MAD, with D3's dispersion, relaxed 32 placings, and has a work of separation of 2.67 J/m² for this one", "ScGe ends, before relaxing and in one cell of its face, in ScGe, ScGe at 0.8 Å, ScGe at 2.7 Å", "WSi₂ ends, before relaxing and in one cell of its face, in Si, W at 1.0 Å, Si at 2.0 Å, Si at 3.0 Å"], "other_endings": [], "bonding": "shortest distance across 2.31 Å (Si–Ge, the film's atom first); contacts within 1.17 times their covalent radii and 0.7 Å of both atoms' shortest: Si–Ge 10.5 per nm² at 2.31–2.70 Å, Si–Sc 10.5 per nm² at 2.72–2.97 Å, W–Ge 5.2 per nm² at 2.81–3.08 Å, W–Sc 5.2 per nm² at 2.97–3.12 Å", "structure": {"cell_A": [[-3.933, 5.291, 0.0], [-6.9, -5.291, 0.0], [0.0, 0.0, 38.4]], "symbols": "Ge Sc Sc Ge Ge Sc Sc Ge Ge Sc Sc Ge Ge Sc Sc Ge Ge Sc Sc Ge Ge Sc Sc Ge Ge Sc Sc Ge Ge Sc Sc Ge Ge Sc Sc Ge Ge Sc Sc Ge Si W Si Si W Si Si W Si Si W Si Si W Si Si W Si Si W Si Si W Si Si W Si Si W Si Si W Si Si W Si Si W Si Si W Si Si W Si Si W Si", "substrate_atoms": 40, "positions_from_the_learned_potential_A": [[-7.87, -3.72, 7.43], [-6.62, -1.15, 7.74], [-3.75, 1.01, 8.25], [-9.35, -1.81, 8.2], [-7.79, -0.97, 10.19], [-1.17, 1.56, 10.27], [-3.72, 3.62, 10.86], [-4.03, 0.86, 10.99], [-2.35, 1.69, 12.79], [-8.07, -1.07, 12.91], [-6.69, -4.31, 13.51], [-4.03, 3.5, 13.64], [-9.29, -0.96, 15.54], [-2.65, 1.59, 15.66], [-6.69, -1.61, 16.11], [-6.98, -4.38, 16.27], [-3.72, 1.66, 18.69], [-9.46, -1.04, 18.53], [-1.06, 1.3, 18.98], [-6.54, -1.47, 18.82], [-6.38, 1.57, 7.43], [-5.14, 4.14, 7.74], [-9.17, 1.01, 8.25], [-3.94, -1.81, 8.2], [-2.37, -0.97, 10.19], [-6.58, 1.56, 10.27], [-5.2, -1.68, 10.86], [-9.45, 0.86, 10.99], [-7.77, 1.69, 12.79], [-2.66, -1.07, 12.91], [-5.21, 0.98, 13.51], [-5.51, -1.79, 13.64], [-3.81, -0.92, 15.38], [-8.03, 1.57, 15.51], [-5.19, 3.68, 16.16], [-5.45, 0.93, 16.2], [-5.29, -3.54, 17.97], [-4.07, -0.98, 18.05], [-6.59, 1.27, 18.64], [-5.44, 3.9, 18.89], [-8.71, -2.46, 30.97], [-6.68, -0.9, 30.1], [-7.14, -3.33, 29.22], [-2.73, 2.13, 28.24], [-7.66, -1.63, 27.23], [-1.23, 1.21, 26.28], [-6.19, -2.59, 25.32], [-8.64, -2.4, 24.34], [-6.64, -0.88, 23.37], [-7.15, -3.39, 22.38], [-7.17, 0.79, 21.51], [-7.71, -1.61, 20.79], [-4.27, -1.14, 30.97], [-2.24, 0.42, 30.1], [-2.71, -2.01, 29.22], [-5.2, -1.84, 28.24], [-3.22, -0.31, 27.23], [-3.7, -2.75, 26.28], [-1.75, -1.27, 25.32], [-4.2, -1.07, 24.33], [-2.2, 0.45, 23.33], [-2.77, -2.02, 22.39], [-2.73, 2.14, 21.45], [-3.16, -0.24, 20.53], [-6.74, -5.11, 30.97], [-4.71, -3.54, 30.1], [-9.11, -0.68, 29.22], [-0.77, -0.52, 28.24], [-5.69, -4.28, 27.23], [-3.2, 3.86, 26.28], [-8.15, 0.06, 25.32], [-6.68, -5.03, 24.34], [-4.69, -3.49, 23.34], [-9.19, -0.66, 22.45], [-5.22, -1.81, 21.41], [-5.52, -4.22, 20.48], [-6.24, 1.5, 30.97], [-4.21, 3.07, 30.1], [-4.67, 0.64, 29.22], [-7.17, 0.81, 28.24], [-5.19, 2.33, 27.23], [-5.67, -0.11, 26.28], [-3.72, 1.38, 25.31], [-6.16, 1.58, 24.34], [-4.19, 3.1, 23.35], [-4.7, 0.59, 22.42], [-0.73, -0.52, 21.41], [-5.14, 2.31, 20.69]], "relaxed_positions_A": [[-7.87, -3.72, 7.43], [-6.62, -1.15, 7.74], [-3.75, 1.01, 8.25], [-9.35, -1.81, 8.2], [-7.79, -0.97, 10.19], [-1.17, 1.56, 10.27], [-3.72, 3.62, 10.86], [-4.03, 0.86, 10.99], [-2.35, 1.69, 12.79], [-8.07, -1.07, 12.91], [-6.69, -4.31, 13.51], [-4.03, 3.5, 13.64], [-9.29, -0.95, 15.54], [-2.67, 1.6, 15.68], [-6.68, -1.61, 16.12], [-6.99, -4.37, 16.28], [-3.74, 1.65, 18.63], [-9.49, -1.06, 18.45], [-1.06, 1.28, 19.0], [-6.46, -1.59, 18.86], [-6.38, 1.57, 7.43], [-5.14, 4.14, 7.74], [-9.17, 1.01, 8.25], [-3.94, -1.81, 8.2], [-2.37, -0.97, 10.19], [-6.58, 1.56, 10.27], [-5.2, -1.68, 10.86], [-9.45, 0.86, 10.99], [-7.77, 1.69, 12.79], [-2.66, -1.07, 12.91], [-5.21, 0.98, 13.51], [-5.51, -1.79, 13.64], [-3.8, -0.92, 15.39], [-8.04, 1.58, 15.5], [-5.19, 3.68, 16.17], [-5.46, 0.94, 16.21], [-5.27, -3.58, 17.96], [-4.05, -0.99, 18.06], [-6.61, 1.15, 18.67], [-5.45, 3.87, 18.91], [-8.72, -2.46, 31.02], [-6.69, -0.89, 30.16], [-7.15, -3.32, 29.28], [-2.74, 2.14, 28.3], [-7.67, -1.63, 27.28], [-1.24, 1.22, 26.33], [-6.19, -2.58, 25.37], [-8.64, -2.39, 24.39], [-6.65, -0.87, 23.42], [-7.15, -3.35, 22.4], [-7.14, 0.84, 21.58], [-7.73, -1.53, 20.79], [-4.28, -1.13, 31.02], [-2.25, 0.43, 30.16], [-2.72, -2.0, 29.28], [-5.21, -1.83, 28.3], [-3.23, -0.31, 27.28], [-3.71, -2.75, 26.33], [-1.76, -1.26, 25.36], [-4.21, -1.06, 24.37], [-2.21, 0.47, 23.36], [-2.75, -1.98, 22.41], [-2.72, 2.18, 21.49], [-3.15, -0.2, 20.51], [-6.75, -5.1, 31.02], [-4.72, -3.54, 30.16], [-9.12, -0.68, 29.28], [-0.78, -0.51, 28.3], [-5.7, -4.27, 27.28], [-3.21, 3.87, 26.33], [-8.16, 0.07, 25.36], [-6.69, -5.02, 24.4], [-4.7, -3.47, 23.39], [-9.18, -0.64, 22.5], [-5.22, -1.78, 21.44], [-5.49, -4.25, 20.52], [-6.25, 1.51, 31.02], [-4.22, 3.07, 30.16], [-4.69, 0.64, 29.28], [-7.18, 0.81, 28.3], [-5.2, 2.34, 27.28], [-5.68, -0.1, 26.33], [-3.72, 1.39, 25.36], [-6.17, 1.59, 24.41], [-4.19, 3.11, 23.4], [-4.68, 0.61, 22.44], [-0.71, -0.51, 21.45], [-5.16, 2.3, 20.7]], "largest_force_eV_per_A": 0.027}, "run_times": ["structure search with the learned potential PET-MAD and D3 (88 atoms): 188 s on 16 vCPUs (AMD EPYC).", "r²SCAN+rVV10 relaxation of a slab in our DFT code, 3 runs (40 to 88 atoms): 29 to 111 s each on 16 vCPUs (AMD EPYC).", "r²SCAN+rVV10 single point of a slab in our DFT code, 3 runs (40 to 88 atoms): 21 to 119 s each on 16 vCPUs (AMD EPYC)."]}